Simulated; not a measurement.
{"formula": "Cu2InAlS4", "space_group": "I-42m", "property": "point defect", "of": {"defect": "F on S's site"}, "method": {"name": "HSE06 supercell at one k-point, with the atoms held where r²SCAN left them after a search in PBEsol, and corrected for its size", "program": "VASP 6.6.1, with our DFT code for the band gap and the permittivities, and pydefect 0.10.1 for the correction", "known_error": "Twenty donors' levels were 0.13 eV from measured ones on average, but the eight deeper than 0.1 eV were 0.3 off and the worst 1.2."}, "notes": ["Charges from +1 to −1 were calculated, in a supercell of 48 atoms whose images lie 10.1 Å apart. There, at one mean-value k-point, away from Γ, VASP relaxed eight defect structures with PBEsol, and then, with r²SCAN, the best at each charge that the defect held. A relaxation stops, often at its first step in the second functional, once it is predicted to gain under 4 meV more in the first or 8 meV in the second, and that gain is counted. One that runs out of steps may have up to 50 meV left. The size correction (after Kumagai and Oba) uses a static permittivity of 8.7 to 9.8 by axis.", "Only the nearest neighbours are listed, so longer bonds may be left out.", "The remaining notes are on the crystal's structure and ground state.", "r²SCAN puts Cu's and Ag's filled d levels too high, so such a compound's gap is typically 0.6 to 1.1 eV too narrow, and can close."], "caution": "Some of these results are doubtful; see the notes after them.", "values": {"host_band_gap_eV": 1.76, "stable_charges": [1, 0, -1], "transition_levels": [{"charges": "+1/0", "above_valence_band_eV": 1.19, "below_conduction_band_eV": 0.57}, {"charges": "0/-1", "above_valence_band_eV": 1.2, "below_conduction_band_eV": 0.56}]}, "structure": {"cell": {"a": 5.416, "c": 10.739}, "sites": [["Cu", "4d", 0, 0.5, 0.25], ["In", "2a", 0, 0, 0], ["Al", "2b", 0, 0, 0.5], ["S", "8i", 0.2325, 0.2325, 0.3689]], "relaxed_in": "r²SCAN", "starting_structure": "a calculated one from the Alexandria database"}, "ground_state": {"method": "r²SCAN", "program": "our DFT code", "energy_above_hull_meV_per_atom": 4, "magnetic_order": "none"}, "notes_on_the_results": {"notes": ["VASP then ran HSE06 on three of the defect's structures and on the perfect cell, with the atoms held. Those are the states that were stable in r²SCAN or might become so, and the hybrid hasn't tested any other charge. The valence-band top is the perfect cell's highest level, moved by r²SCAN's step from its k-point to the true top, and the gap of 1.8 eV is HSE06's by our DFT code.", "As the Fermi level rises through the gap, the defect's charge goes from +1 to 0, then −1. (+1/0) lies 1.19 eV above the valence-band top and 0.57 eV below the conduction-band bottom. (0/−1) lies 1.20 eV above the valence-band top and 0.56 eV below the conduction-band bottom.", "Counting from the valence-band top, the study from r²SCAN's energies, in the same gap, has (+1/0) at 1.17 eV; (0/−1) at 1.24 eV.", "At a charge of +1, it has 1 Al at 1.76 Å and 1 In at 2.32 Å, where S had 1 Al at 2.27 Å, 2 Cu at 2.31 Å and 1 In at 2.49 Å (of which 2 Cu are now 3.44 Å away), and lies 0.8 Å off the site. At a charge of 0, with one unpaired electron and 49% of the atoms' spin on one In, it has 1 Al at 1.71 Å and 1 In at 2.52 Å, where S had 1 Al at 2.27 Å, 2 Cu at 2.31 Å and 1 In at 2.49 Å (of which 2 Cu are now 3.12 to 3.21 Å away), and lies 0.7 Å off the site. At a charge of −1, it has 1 Al at 1.70 Å and 1 In at 2.63 Å, where S had 1 Al at 2.27 Å, 2 Cu at 2.31 Å and 1 In at 2.49 Å (of which 2 Cu are now 2.62 to 3.26 Å away), and lies 1.1 Å off the site, and one In atom has moved 1.0 Å towards the defect's site.", "Not every starting structure settled in the search for a distortion that traps an electron at a charge of +1, so a lower state at a charge of 0 may have been missed.", "The charge 0 is stable by only 0.01 eV, which is within this method's error, so it may not be stable at all."]}, "run_times": {"this_property": ["Our DFT code, r²SCAN single point (8 atoms, 75 k-points): 8 s on 4 vCPUs (AMD EPYC).", "Our DFT code, HSE06 single point with band energies (8 atoms, 5×5×5 k-mesh, bands at 1 k-point): 44 s on 16 vCPUs (AMD EPYC).", "Our DFT code, r²SCAN single point with band energies (8 atoms, 147 k-points, bands at 4 k-points): 9 s on 4 vCPUs (AMD EPYC).", "Our DFT code, r²SCAN DFPT Γ-point phonons, permittivity and Born charges with their ground state (8 atoms, 147 k-points, 9×9×9 k-mesh for the density and further k-points of its own for the field's response): 49 s on 16 vCPUs (AMD EPYC).", "pydefect, finite-size charge corrections, 12 runs: 2 to 4 s each on 4 vCPUs, summing to 28 s.", "Its runs, timed or not, include those on the perfect crystal, and the semilocal search for the defect's structures."]}}